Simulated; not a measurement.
{"formula": "FeOCl", "space_group": "Pmmn", "property": "relaxed structure and formation energy", "method": {"name": "r²SCAN+U+rVV10 (U = 2.5 eV on Fe)", "program": "dft", "known_error": "On oxides and halides with a U in our tests, it missed measured formation enthalpies by 0.03 eV per atom and volumes by 2% on average. Its competing phases and elements may have used any of our builds. Put on one zero, their energies agreed within 0.13 meV per atom in nine of ten, but about one magnetic run in fifty ended in another state."}, "notes": ["A learned potential took the relaxation's first steps, and DFT finished it. No distortion of lower symmetry was looked for, except any that an order of spins or orbitals brings, so the crystal may be unstable against one.", "The hull is built from a list of measured and predicted phases of these elements, in the same method. Most of those were relaxed by a learned potential and then loosely by DFT, which in a few left the potential's cell as it was.", "The energies of the metals with a U, and of O₂, F₂ and Cl₂, each have a shift that is fitted to measured formation enthalpies.", "The formation energy is relative to Fe's fitted energy, O₂'s fitted energy and Cl₂'s fitted energy.", "Our list of phases has no other structure of this formula, so none was compared.", "Its gap is called direct or indirect in the zone of the magnetic cell, which is twice as large as the crystal's primitive cell and folds its bands.", "In our tests on oxides, the gap in r²SCAN with a U missed measured ones by 0.5 eV on average, and was about as often too wide as too narrow.", "r²SCAN+U+rVV10 can choose the wrong magnetic order, or give one to a crystal that really has none."], "caution": "Some of these results are doubtful; see the notes after them.", "structure": {"origin_choice": 2, "cell": {"a": 3.297, "b": 3.779, "c": 7.9}, "sites": [["Fe", "2a", 0.25, 0.25, 0.1155], ["O", "2b", 0.25, 0.75, 0.048], ["Cl", "2b", 0.25, 0.75, 0.668]], "relaxed_in": "r²SCAN+U+rVV10 (U = 2.5 eV on Fe)", "before_relaxation": {"source": "a measured one from the Crystallography Open Database", "space_group": "Pmmn", "origin_choice": 2, "cell": {"a": 3.302, "b": 3.78, "c": 7.917}, "sites": [["Fe", "2a", 0.25, 0.25, 0.1157], ["O", "2b", 0.25, 0.75, 0.0483], ["Cl", "2b", 0.25, 0.75, 0.67]]}}, "values": {"formation_energy_eV_per_atom": -1.421, "energy_above_hull_meV_per_atom": 1, "band_gap_eV": 2.14, "gap_is_direct": false, "least_direct_gap_eV": 2.16, "density_g_per_cm3": 3.62, "volume_Å3_per_atom": 16.41, "magnetic_order": "antiferromagnetic", "kind_of_order_is_decided_in_this_method": true, "net_moment_μB_per_formula_unit": 0.0, "dimensions_of_bonding": 2, "is_polar": false, "nearest_neighbours_Å": {"Fe–O": 1.96, "Fe–Cl": 2.38}, "neighbours": {"Fe": "4 O (2 at 1.96 and 2 at 2.09 Å) and 2 Cl at 2.38 Å [FeO₄Cl₂ octahedron, angles 80 to 104°]", "O": "4 Fe (2 at 1.96 and 2 at 2.09 Å)", "Cl": "2 Fe at 2.38 Å (88° apart)"}, "shortest_distances_of_other_pairs_Å": {"Fe–Fe": 3.1}, "lowest_mixture_of_other_formulas": [{"formula": "Fe2O3", "space_group": "R-3c", "share_of_atoms": 0.556, "formation_energy_eV_per_atom": -1.715, "structure_is_from": "the Materials Project"}, {"formula": "FeCl3", "space_group": "R-3", "share_of_atoms": 0.444, "formation_energy_eV_per_atom": -1.054, "structure_is_from": "the Materials Project"}], "energy_above_that_mixture_meV_per_atom": 1}, "measured": ["Measured at an unlisted temperature: a = 3.302 Å, b = 3.780 Å and c = 7.917 Å (Lind, Acta Crystallographica B 26, 1058, 1970; COD 2106381). The relaxed volume is 0.4% smaller. In the measured cell, the relaxed fractional coordinates put every atom within 0.02 Å of its measured place.", "The measured enthalpy of formation is −1.42 eV per atom, at 298 K, by solution calorimetry, taken here to be of the form with space group Pmmn (Stuve et al., Bureau of Mines Report of Investigations 8420, 1980).", "The measured magnetic order is antiferromagnetic, in an incommensurate pattern, by x-ray diffraction and magnetic susceptibility, at low temperature (Zhang et al., Physical Review B, 2012).", "The measured Néel temperature is 81 K, by diffraction, susceptibility and heat capacity (Zhang et al., Physical Review B, 2012).", "The measured heat capacity is 23.5 J/(K·mol of atoms), at 298 K, by adiabatic calorimetry (Stuve et al., Bureau of Mines Report of Investigations 8420, 1980).", "The measured standard entropy is 27.52 J/(K·mol of atoms), at 298 K, by adiabatic calorimetry (Stuve et al., Bureau of Mines Report of Investigations 8420, 1980).", "A measured enthalpy of formation is usually for about 298 K, and from the elements in their standard states. It includes zero-point motion and the heat that the compound and its elements take up from 0 K, which a calculated formation energy leaves out.", "A real order can be non-collinear, or repeat over a longer distance than any of the few arrangements that are calculated.", "Measured: band gap 1.9 eV.", "Measured: density 3.606 g/cm³ (single crystal, X-ray density).", "Measured: formation enthalpy -414.2 kJ/mol (powder, 298 K, calorimetry).", "Measured: formation enthalpy -97.65 kcal/mol, or -1.412 eV/atom (298 K).", "Measured: formation enthalpy -408.4 kJ/mol (rhombic, 298 K).", "Measured: volume 16.47 Å³/atom (diffraction)."], "notes_on_the_results": {"notes": ["Through its 4 O and 2 Cl, Fe shares edges with 6 Fe, and corners with 2 Fe (Fe–O–Fe 148°).", "The strongest bonds, judged by their lengths, form layers, and the shortest contact between those is Cl–Cl at 3.65 Å.", "In its magnetic order, a distortion strains the crystal by up to 0.3%, which is averaged out in the structure that is given.", "Occupations of the d shells' natural orbitals, out of 1 for each spin, with U = 2.5 eV on Fe: Fe, majority 1.00 × 2, 0.99 × 3 and minority 0.28 × 2, 0.13, 0.08, 0.07."]}, "run_times": {"relaxation_and_ground_state": ["r²SCAN+U+rVV10 single point, 14 runs: from 7 s (6 atoms, 80 k-points, light settings) to 12 s (12 atoms, 40 k-points, spin-polarised, light settings) on 4 vCPUs (AMD EPYC), summing to 2.1 min.", "r²SCAN+U+rVV10 single point (24 atoms, 32 k-points, spin-polarised, light settings): 6 s on 16 vCPUs (AMD EPYC).", "r²SCAN+U+rVV10 relaxation, 2 runs (6 atoms, 80 k-points, spin-polarised): 10 s (2 steps) and 15 s (8 steps) on 4 vCPUs (AMD EPYC).", "r²SCAN+U+rVV10 relaxation, 3 runs (spin-polarised): from 11 s (6 atoms, 360 k-points, 2 steps) to 16 s (12 atoms, 40 k-points, 9 steps) on 16 vCPUs (AMD EPYC), summing to 39 s.", "r²SCAN+U+rVV10 single point with band energies, 2 runs (12 atoms, 192 k-points, spin-polarised): 10 s (bands at 21 k-points) and 22 s (bands at 104 k-points) on 16 vCPUs (AMD EPYC).", "Together these used 30 vCPU-minutes."]}}